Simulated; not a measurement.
{"material": "amorphous In₅₅Si₂₆W₁₉ oxide", "family": "amorphous oxide semiconductors", "design": {"base": "In", "second": "Si", "second_percent": 26, "third": "W", "third_percent": 19, "fourth": null, "fourth_percent": 0}, "nominal_atomic_percent": {"In": 18.87, "O": 65.69, "Si": 8.92, "W": 6.52}, "method": "One cell of this glass, which learned potentials quenched from the melt and DFT then relaxed. One cell's values scatter about the glass's. Springs kept the hot anions from pairing. So fast a quench leaves more disorder than a real glass has, and the composition may really crystallise or unmix. VASP then calculated the cells in r²SCAN+rVV10 at one k-point, without spin. A cell counts as relaxed if no force is over 0.15 eV/Å. A learned potential proposes how the ions follow a strain or a field, and directions in which it slides are pinned. That can leave one cell's modulus a fifth too high. The moduli are Voigt's averages, an upper bound. Neighbours are counted within 1.32 times the cation's usual distance to its three nearest anions, and their means are over the cations. The mean bond length averages each kind of bond's median. The formation energy is from the elements' crystals and molecules, whose runs had their own cutoff and k-meshes, with no correction. The electrons' responses are plain r²SCAN's. The spectrum is of independent electrons on a finer mesh, with the empty bands raised by HSE06's shift. Tauc's line is fitted where α is 30,000 to 200,000 per cm, and no gap is given where it ends well below the cells' lowest transitions. The index is at 633 nm, from ε∞ in a finite field, with that spectrum's dispersion.", "check_against_measurements": {"summary": "Against measurements on dense films and bulk glasses of oxides and oxynitrides, this method's mean error, and its root-mean-square error in a change, were: density 1% low and 5% (45 cases); Young's modulus 18% low and 21% (29 cases); index 1% high and 3% (34 cases); dielectric constant κ 3% low and 37% (76 cases); Tauc gap 13% low and 23% (31 cases, and 1 with no value). Over amorphous materials of all sorts, they were 1% high and 2% for 50 bond lengths, and 1% high and 13% for 53 coordination numbers. No formation energy or thermal conductivity was compared.", "properties": {"density": {"bar": "met", "least_change_taken_as_resolved": "12%"}, "Young's modulus": {"bar": "missed, with an error in a change of 21% (23% among films), against a bar of 11% and 64% for predicting no change", "least_change_taken_as_resolved": "26%"}, "refractive index": {"bar": "missed, with an error in a change of 4.1% among films, against a bar of 3.5% and 19% for predicting no change", "least_change_taken_as_resolved": "7%"}, "dielectric constant κ": {"bar": "missed, with an error in a change of 37% (45% among films), against a bar of 15% and 90% for predicting no change", "least_change_taken_as_resolved": "57%"}, "mean bond length": {"bar": "missed, with an error in a change of 2.7% among films, against a bar of 2% and 22% for predicting no change", "least_change_taken_as_resolved": "4%"}, "mean coordination number": {"bar": "missed, with an error in a change of 13% (15% among films), against a bar of 10% and 69% for predicting no change", "least_change_taken_as_resolved": "17%"}}}, "atoms_in_the_cell": {"In": 18, "O": 63, "Si": 9, "W": 6}, "density_g_per_cm3": 5.812, "youngs_modulus_gpa": 95.141, "mean_coordination": 5.121, "mean_bond_length_angstrom": 1.978, "formation_energy_ev_per_atom": -2.223, "bulk_modulus_gpa": 81.76, "shear_modulus_gpa": 36.423, "failures": [], "structure_from_the_learned_potential": {"cubic_cell_side_angstrom": 10.845, "positions_angstrom": {"In": [[8.092, 8.859, 1.806], [4.111, 10.554, 9.389], [3.664, 6.961, 2.371], [7.307, 6.204, 5.094], [7.685, 0.654, 10.318], [1.642, 7.494, 8.104], [4.39, 2.492, 0.645], [4.333, 8.142, 6.615], [0.587, 8.043, 1.665], [9.291, 8.891, 4.867], [1.762, 8.391, 4.773], [7.2, 2.839, 5.123], [4.365, 5.009, 5.563], [10.351, 3.556, 6.112], [2.485, 10.644, 1.842], [10.753, 2.47, 8.867], [10.839, 0.007, 6.861], [8.652, 8.191, 9.372]], "O": [[8.538, 9.706, 0.032], [5.096, 6.703, 0.921], [8.487, 6.553, 8.122], [5.148, 5.52, 9.43], [4.522, 3.794, 7.415], [9.924, 1.798, 7.091], [3.193, 9.687, 5.593], [3.33, 2.902, 2.484], [2.929, 4.097, 0.034], [3.37, 1.48, 8.459], [6.154, 0.356, 9.05], [8.46, 0.518, 2.628], [7.071, 4.203, 8.356], [4.31, 8.921, 10.689], [9.357, 6.783, 5.111], [6.524, 7.985, 9.453], [8.306, 4.594, 6.193], [9.841, 8.792, 2.812], [1.08, 9.655, 0.381], [9.293, 5.658, 2.842], [5.21, 9.744, 7.518], [4.758, 7.976, 3.763], [8.167, 7.071, 0.753], [7.714, 9.259, 6.26], [5.58, 6.6, 6.19], [2.512, 7.07, 6.252], [9.206, 2.616, 4.486], [9.838, 2.568, 1.941], [8.423, 10.324, 8.38], [2.327, 8.704, 2.703], [5.422, 2.939, 9.854], [6.163, 4.53, 4.534], [4.265, 1.342, 5.852], [3.673, 0.33, 3.412], [0.54, 0.404, 2.515], [2.874, 3.536, 5.31], [1.397, 5.751, 9.273], [0.253, 0.342, 9.057], [1.252, 4.544, 2.112], [2.219, 9.554, 8.747], [6.417, 1.37, 1.07], [7.073, 1.252, 6.523], [2.248, 6.679, 0.818], [9.086, 2.145, 10.253], [6.284, 1.682, 3.696], [3.398, 0.747, 0.292], [6.324, 9.991, 2.469], [0.214, 3.63, 10.692], [8.651, 4.497, 0.576], [0.337, 4.807, 4.741], [1.468, 3.27, 7.562], [5.612, 10.129, 4.933], [3.769, 7.437, 8.605], [0.212, 8.928, 6.141], [7.329, 8.147, 3.874], [0.897, 2.428, 3.906], [9.82, 4.273, 8.163], [3.213, 5.409, 3.716], [0.694, 6.991, 3.582], [10.803, 8.481, 9.121], [10.619, 6.297, 0.659], [9.935, 0.108, 4.773], [1.763, 1.019, 6.304]], "Si": [[9.598, 3.197, 0.517], [4.106, 0.04, 4.903], [0.862, 9.798, 9.63], [10.353, 6.014, 4.057], [9.138, 5.891, 1.227], [5.489, 4.097, 8.758], [6.834, 0.803, 2.525], [8.397, 4.98, 7.839], [5.939, 9.028, 3.795]], "W": [[1.523, 5.139, 0.093], [10.105, 1.318, 3.37], [2.13, 3.747, 3.478], [2.898, 2.233, 6.936], [6.922, 10.525, 7.314], [5.001, 7.326, 10.039]]}}, "structure_relaxed_by_dft": {"cubic_cell_side_angstrom": 10.817, "positions_angstrom": {"In": [[8.081, 8.861, 1.813], [4.093, 10.521, 9.368], [3.661, 6.947, 2.361], [7.282, 6.198, 5.075], [7.665, 0.661, 10.28], [1.615, 7.479, 8.042], [4.407, 2.483, 0.671], [4.332, 8.119, 6.619], [0.592, 8.015, 1.65], [9.295, 8.861, 4.861], [1.788, 8.355, 4.748], [7.153, 2.855, 5.118], [4.316, 5.043, 5.571], [10.333, 3.519, 6.078], [2.494, 10.61, 1.827], [10.731, 2.467, 8.841], [0.011, 10.812, 6.853], [8.619, 8.174, 9.354]], "O": [[8.522, 9.695, 0.037], [5.112, 6.675, 0.937], [8.447, 6.55, 8.085], [5.137, 5.521, 9.401], [4.504, 3.79, 7.397], [9.893, 1.781, 7.075], [3.189, 9.66, 5.586], [3.329, 2.894, 2.501], [2.93, 4.074, 0.019], [3.359, 1.476, 8.445], [6.134, 0.344, 9.028], [8.433, 0.491, 2.636], [7.055, 4.186, 8.319], [4.263, 8.897, 10.702], [9.339, 6.761, 5.105], [6.485, 8.0, 9.421], [8.28, 4.58, 6.156], [9.833, 8.763, 2.809], [1.091, 9.622, 0.379], [9.266, 5.644, 2.832], [5.182, 9.732, 7.502], [4.738, 7.947, 3.787], [8.148, 7.074, 0.742], [7.708, 9.215, 6.233], [5.593, 6.588, 6.216], [2.543, 7.0, 6.206], [9.164, 2.591, 4.474], [9.808, 2.554, 1.938], [8.403, 10.297, 8.356], [2.339, 8.681, 2.694], [5.421, 2.935, 9.841], [6.106, 4.546, 4.509], [4.268, 1.35, 5.845], [3.682, 0.318, 3.399], [0.551, 0.398, 2.49], [2.851, 3.535, 5.302], [1.396, 5.739, 9.22], [0.254, 0.352, 9.051], [1.242, 4.517, 2.086], [2.2, 9.531, 8.699], [6.405, 1.377, 1.072], [7.069, 1.257, 6.52], [2.253, 6.657, 0.806], [9.06, 2.144, 10.217], [6.257, 1.684, 3.699], [3.384, 0.763, 0.284], [6.28, 9.972, 2.467], [0.204, 3.636, 10.664], [8.605, 4.484, 0.576], [0.344, 4.787, 4.718], [1.463, 3.272, 7.549], [5.612, 10.105, 4.946], [3.733, 7.439, 8.601], [0.26, 8.868, 6.157], [7.31, 8.125, 3.853], [0.874, 2.412, 3.912], [9.8, 4.268, 8.127], [3.19, 5.403, 3.704], [0.704, 6.968, 3.564], [10.762, 8.456, 9.105], [10.591, 6.273, 0.642], [9.94, 0.085, 4.773], [1.757, 1.023, 6.269]], "Si": [[9.562, 3.19, 0.516], [4.101, 0.046, 4.9], [0.854, 9.77, 9.605], [10.329, 5.998, 4.042], [9.105, 5.881, 1.215], [5.479, 4.086, 8.736], [6.811, 0.801, 2.53], [8.374, 4.971, 7.804], [5.919, 9.007, 3.793]], "W": [[1.521, 5.121, 0.072], [10.092, 1.31, 3.367], [2.115, 3.752, 3.475], [2.897, 2.239, 6.92], [6.901, 10.485, 7.281], [4.976, 7.312, 10.028]]}}, "run_times": ["melt and quench on the learned potential PET-MAD-S 1.6 (with VASP's single points, to correct its pressure), 6 runs (96 to 101 atoms): 3,456 to 5,032 s each on 16 vCPUs (AMD EPYC).", "r²SCAN+rVV10 relaxation in VASP, 6 runs (96 to 101 atoms): 501 to 4,022 s each on 16 vCPUs (AMD EPYC, Intel Xeon).", "r²SCAN response to a field in VASP, 4 runs (96 to 101 atoms): 1,204 to 3,341 s each on 16 vCPUs (AMD EPYC, Intel Xeon).", "r²SCAN+rVV10 force constants in VASP, 4 runs (96 to 101 atoms): 832 to 1,239 s each on 16 vCPUs (AMD EPYC).", "r²SCAN+rVV10 elastic constants in VASP, 6 runs (96 to 101 atoms): 1,565 to 1,987 s each on 16 vCPUs (AMD EPYC).", "HSE06 levels in VASP, 4 runs (96 to 101 atoms): 316 to 395 s each on 16 vCPUs (AMD EPYC).", "r²SCAN optical spectrum in VASP, 4 runs (96 to 101 atoms): 1,097 to 2,611 s each on 16 vCPUs (AMD EPYC, Intel Xeon).", "r²SCAN response to a field in VASP (again, by damped steps, as the Born charges had missed their sum rule) (97 atoms): 6,365 s on 16 vCPUs (AMD EPYC)."]}